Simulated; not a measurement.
{"step": "SiN* → N* + Si*", "face": "PtSi(011)", "about": "Part of a survey of atoms and small clusters of C, B, Si and P, some with N or O, which a precursor or co-reactant might leave in the thermal atomic layer deposition of PtSi on itself. The slab was cut from the crystal at rev-vdW-DF2's lattice (a = 5.657, b = 3.626, c = 5.967 Å), and is 8.2 Å thick, with its lowest 50% of atoms held and Si outermost. In rev-vdW-DF2 it had the lowest surface energy of 37 endings of 9 low-index faces that aren't polar, each in its smallest cell, at chemical potentials midway between those of the film's equilibria with its two neighbouring solids. In rev-vdW-DF2's tests of this slab with Cl, CO and an adatom, a finer k-mesh than the energies' moved an energy of adsorption by up to 0.02 eV (1.4%), and more held layers by 0.11 eV (9.7%), where the percentages are of those energies' mean size.", "method": "Plane-wave PAW DFT in our DFT code. rev-vdW-DF2 made the structures and vibrations, from starts that learned potentials proposed, and r²SCAN+rVV10, optB88-vdW and RPBE are single points on those structures. optB88-vdW is close kin to rev-vdW-DF2, so their agreement shows little, and RPBE has no dispersion, so it binds large fragments too weakly. A star marks what is adsorbed. Each fragment is alone in its cell on a clean face, where a film that grows is crowded and rough. Energies are electronic, with no zero-point energy unless they say so. The slab is Pt48Si48, with its lowest 48 atoms held, in a cell of 1.58 nm² by 22.5 Å, with a dipole correction. Its k-mesh is 2×2 shifted for structures and 2×2 shifted for energies, which are extrapolated from a Gaussian smearing of 0.2 eV. Each energy had a search for lower electronic states. rev-vdW-DF2's also tested for a magnet, and the other methods have spin only where it found one. Wavenumbers are with the slab held still, so by the reduced mass the stretch of a bond to one of its atoms is too low, by up to about half where that atom is much the lighter. Reactants and products are each at their lowest found, and apart, from runs that aren't among those timed here. Atoms count as bonded within 1.22 times the sum of their covalent radii plus 0.1 Å, and hollows of different stacking aren't told apart.", "search": "The learned potential PET-MAD began 18 scans and 40 guesses with the bonds half made, and refined the lowest, which it also tried at 24 other places. Another learned potential climbed from 32 copies of the lowest tops. DFT tried 4 of the lowest paths, and a lower one may exist. Moves between sites and conformers are taken to be faster than the step. One calculator jumped between all these structures, which is the likely cause of any warning on its trajectory's energy.", "known_errors": ["Against 15 barriers of small molecules on Ru, Rh, Ir and NiAl, derived from measurements (three are those of functionals that match molecular beams, one of them RPBE), the mean absolute error was 0.41 eV (46% of the mean size) in rev-vdW-DF2, 0.50 (55%) in r²SCAN+rVV10, 0.35 (39%) in optB88-vdW and 0.16 (18%) in RPBE. On average rev-vdW-DF2 put the 7 from the gas 0.56 eV (77%) too low, the 5 splittings on the surface 0.29 eV (31%) too low and the 3 recombinations 0.28 eV (22%) too high. In rev-vdW-DF2, 29 differences between them of over 0.2 eV (0.87 on average) were 58% off, and 86% had the right sign. So rev-vdW-DF2 missed our pass mark (0.2 eV and 25%, with differences under 50% off and 85% right in sign). RPBE met it. Trends between faces are barely tested. No measured case had a halogen, a precursor or a large ligand, or was on Mo or a silicide.", "No measured case had B, Si, P, a bare cluster or a C–C scission, and the error in an energy of formation grows with each atom.", "A random 162 steps were searched again on PET-MAD alone, about three times as hard and from another seed. In rev-vdW-DF2 its top was over 0.1 eV lower (about 14% of a typical barrier) in 24, and that much higher in 11. Only 10 of the lower ones were converged saddles that lead to the products, and those were at most 0.5 eV lower.", "As a test of the program alone, VASP made r²SCAN+rVV10 single points on the same structures for 1099 steps of smaller fragments without spin. Its barriers differed from our DFT code's by a mean 0.004 eV (0.6% of their mean size), and by at most 0.03."], "outcome": "The top is a saddle that was converged on DFT's forces, with a negative curvature along its mode. DFT relaxations from its two sides gave the structures before and after it. Those could stop at 0.05 eV/Å, so either may be a shelf and no true minimum.", "top_above_the_reactants_eV": {"rev-vdW-DF2": 1.35, "r²SCAN+rVV10": 1.51, "optB88-vdW": 1.25, "RPBE": 1.47, "range": "0.26 eV, 19% of their mean size (0.26 eV without RPBE)"}, "reaction_energy_eV": {"rev-vdW-DF2": 1.09, "r²SCAN+rVV10": 0.97, "optB88-vdW": 1.06, "RPBE": 0.92, "range": "0.17 eV, 17% of their mean size (0.12 eV without RPBE)", "signs": "agree"}, "rates": {"about": "By transition-state theory, at kT/h over the highest in free energy of the top and the two sides, with no tunnelling, diffusion or count of equivalent paths. Where two fragments meet, a constant is per site, and is to be multiplied by both coverages. The adsorbate's atoms vibrate harmonically on a rigid slab, with imaginary modes and those under 50 cm⁻¹ raised to that, which understates the entropy of what is loosely bound.", "°C": [200, 300, 400], "forward": {"rev-vdW-DF2_zero_point_change_to_the_top_eV": -0.03, "rev-vdW-DF2_prefactor_over_the_top_at_300_°C_per_s": "3.4e+12", "log10_rate_constant_per_s": {"rev-vdW-DF2": [-1.6, 0.9, 2.6], "r²SCAN+rVV10": [-3.3, -0.5, 1.5], "optB88-vdW": [-0.6, 1.8, 3.4], "RPBE": [-2.8, -0.1, 1.8], "range": [2.7, 2.3, 1.9], "range_without_RPBE": [2.7, 2.3, 1.9]}}, "backward": {"rev-vdW-DF2_zero_point_change_to_the_top_eV": -0.02, "rev-vdW-DF2_prefactor_over_the_top_at_300_°C_per_s": "2.6e+12", "log10_rate_constant_per_s": {"rev-vdW-DF2": [9.8, 10.3, 10.6], "r²SCAN+rVV10": [6.8, 7.8, 8.5], "optB88-vdW": [10.5, 10.8, 11.1], "RPBE": [6.7, 7.7, 8.4], "range": [3.8, 3.1, 2.7], "range_without_RPBE": [3.7, 3.0, 2.6]}}}, "in_rev-vdW-DF2": {"apart": {"SiN*": "N to 1 Si; Si to 2 Pt and 1 Si", "N*": "N to 2 Si", "Si*": "Si to 1 Pt and 2 Si"}, "along_the_path": {"before": {"eV_against_the_top_on_the_structures_mesh": -0.48, "parting_N1–Si2_Å": 1.78, "bonded": "N to 2 Si; Si to 2 Pt and 1 Si"}, "top": {"eV_against_the_top_on_the_structures_mesh": 0.0, "parting_N1–Si2_Å": 2.4, "bonded": "N to 1 Pt and 2 Si; Si to 2 Pt and 1 Si"}, "after": {"eV_against_the_top_on_the_structures_mesh": -0.06, "parting_N1–Si2_Å": 2.88, "bonded": "N to 1 Pt and 2 Si; Si to 2 Pt and 1 Si"}}, "at_the_top": {"bonds_to_the_slab_Å": {"N1–Si(s)": [1.74, 1.76], "N1–Pt(s)": [2.35], "Si2–Pt(s)": [2.46, 2.53], "Si2–Si(s)": [2.69]}, "bader_charge_e": -1.15, "bader_charges_e": {"N1": -1.9, "Si2": 0.74}, "work_function_eV": {"clean": 5.07, "with_it": 4.96}, "d_band_centre_of_the_bonded_atoms_when_clean_eV": -3.4, "largest_move_of_a_slab_atom_Å": 1.3, "wavenumbers_cm-1": "101i 177 264 282 505 619", "structure_Å": "N1 0.00 0.00 0.79; Si2 -2.30 -0.65 1.01; Si(s) -0.41 1.02 -0.58; Pt(s) -0.84 -1.55 -0.75; Si(s) 1.61 -0.54 0.41; Pt(s) -2.75 0.76 -1.05; Si(s) -4.80 -0.53 0.04"}}, "notes_on_the_results": {"doubts": ["N* moves an atom of the slab by 1.58 Å, so it doesn't simply lie on the face as that was cut.", "The top moves an atom of the slab by 1.3 Å, so it doesn't simply lie on the face as that was cut."]}, "run_times": ["a search for a fragment's poses with the learned potential PET-MAD (98 atoms): 312 s on 16 vCPUs (Intel Xeon).", "a search for a step's saddles with the learned potential PET-MAD (98 atoms): 1,853 s on 16 vCPUs (AMD EPYC).", "rev-vdW-DF2 search for a saddle and its ends in our DFT code, with the learned potential PET-MAD choosing the steps, 2 runs (98 atoms): 347 to 1,187 s each on 16 vCPUs (AMD EPYC).", "rev-vdW-DF2 relaxation of a slab in our DFT code (96 atoms): 43 s on 16 vCPUs (AMD EPYC).", "rev-vdW-DF2 single point on a slab in our DFT code, with a search for lower electronic states, 3 runs (96 to 98 atoms): 43 to 690 s each on 16 vCPUs (AMD EPYC, Intel Xeon).", "r²SCAN+rVV10 single point on a slab in our DFT code, with a search for lower electronic states, 2 runs (96 to 98 atoms): 139 to 204 s each on 16 vCPUs (AMD EPYC).", "optB88-vdW single point on a slab in our DFT code, with a search for lower electronic states, 2 runs (96 to 98 atoms): 54 to 61 s each on 16 vCPUs (AMD EPYC, Intel Xeon).", "RPBE single point on a slab in our DFT code, with a search for lower electronic states, 2 runs (96 to 98 atoms): 26 to 36 s each on 16 vCPUs (AMD EPYC).", "searches for saddles and their ends with a learned potential, and not DFT (98 atoms): 22 s on one shared H100.", "rev-vdW-DF2 force constants of an adsorbate by finite differences in our DFT code (98 atoms): 316 s on 16 vCPUs (Intel Xeon)."]}